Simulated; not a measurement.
{"formula": "BaFeF4", "space_group": "Cmc2_1", "property": "relaxed structure and ground state", "method": {"name": "PBE+D3", "program": "dft", "in_general": "The crystal is relaxed with density functional theory in a plane-wave PAW code, using PBE+D3, with spin. That is PBE, a GGA functional, with the D3(BJ) correction for dispersion forces. DFT starts from a learned potential's guess (PET-MAD or PET-OMat) where that lies near the starting structure, and from the starting structure too where the guess goes far. A few collinear magnetic orders are tried wherever a moment survives, and the relaxation keeps the starting symmetry unless such an order lowers it. All this is at 0 K, for perfectly ordered crystals, without zero-point energy, spin–orbit coupling or a Hubbard U."}, "structure": {"cell": {"a": 4.316, "b": 14.998, "c": 5.717}, "sites": [["Ba", "4a", 0, 0.1507, 0], ["Fe", "4a", 0, 0.4123, 0.0344], ["F", "4a", 0, 0.0839, 0.5387], ["F", "4a", 0, 0.3026, 0.2376], ["F", "4a", 0, 0.3251, 0.7608], ["F", "4a", 0, 0.469, 0.3897]], "relaxed_in": "PBE+D3", "starting_structure": "a measured one from the Crystallography Open Database", "before_relaxation": {"space_group": "Cmc2_1", "cell": {"a": 4.24, "b": 14.873, "c": 5.834}, "sites": [["Ba", "4a", 0, 0.1508, 0], ["Fe", "4a", 0, 0.4135, 0.0412], ["F", "4a", 0, 0.0799, 0.5474], ["F", "4a", 0, 0.3011, 0.239], ["F", "4a", 0, 0.331, 0.7636], ["F", "4a", 0, 0.4689, 0.3755]]}}, "values": {"volume_Å3_per_atom": 15.42, "density_g_per_cm3": 4.83, "formation_energy_eV_per_atom": -2.924, "band_gap_eV": 0.54, "least_direct_gap_eV": 0.54, "magnetic_order": "antiferromagnetic", "net_spin_moment_μB_per_formula_unit": 0.0, "largest_atomic_spin_moment_μB": 3.28}, "measured": ["Measured at an unlisted temperature: a = 4.240 Å, b = 14.873 Å and c = 5.834 Å (Averdunk and Hoppe, Zeitschrift für anorganische und allgemeine Chemie 559, 111, 1988; COD 1539611). The relaxed volume is 0.6% larger. In the measured cell, the relaxed fractional coordinates put every atom within 0.09 Å of its measured place."], "notes_on_the_results": {"notes": ["Relaxed BaFeF₄: space group Cmc2_1, 12 atoms in the primitive cell, 15.42 Å³ per atom, 4.83 g/cm³", "Neighbours: Ba has 11 F at 2.65 to 3.53 Å [2 more F at 4.13 Å]. Fe has 6 F at 1.96 to 2.20 Å [FeF₆ octahedron, uneven bonds, angles 77 to 105°]. F1 has 2 Fe at 2.16 Å (177° apart) and 3 Ba (1 at 2.82, 1 at 3.24 and 1 at 3.53 Å). F2 has 1 Fe at 2.01 Å and 3 Ba (1 at 2.65 and 2 at 2.72 Å). F3 has 1 Fe at 2.04 Å and 3 Ba (2 at 2.65 and 1 at 2.95 Å). F4 has 2 Fe at 1.96 and 2.20 Å (138° apart) and 2 Ba at 2.88 Å. The shortest Ba–Fe distance is 3.55 Å and Fe–Fe 3.89 Å.", "Formation energy: −2.924 eV per atom, from bcc Ba (space group Im-3m), ferromagnetic bcc Fe (space group Im-3m) and F₂ molecules.", "Magnetism: antiferromagnetic, with no net moment. Spins are opposed in all of the Fe–Fe pairs at 3.89 Å and in all at 4.32 Å. The spins form alternating (112) layers, 2.4 Å apart. The pairs that F bridges at over 140° are Fe–F–Fe at 4.32 Å (177°), all opposed. The moments within atomic spheres, whose radii are about 0.4 of each atom's shortest bond and so grow with it, are Fe ±3.28, F2 ±0.05, F3 ±0.05, F4 ±0.03 μB.", "This is the lowest state found from nine collinear starts. On the structure relaxed from parallel spins, rougher runs with fewer k-points give the states these energies in meV per Fe, by the share of Fe–Fe pairs that are opposed: this order (all at 3.89 Å, all at 4.33 Å and half at 6.04 Å), −44; half at 3.89 Å, all at 4.33 Å and half at 6.04 Å, −37; none at 3.89 Å, all at 4.33 Å and half at 6.04 Å, −31; all at 3.89 Å, none at 4.33 Å and none at 6.04 Å, −13.7; parallel, 0. With each relaxed and with the full k-points, this state lies 45 meV per Fe below parallel spins. The list leaves out further states, from −13.7 up.", "Band gap (PBE+D3): 0.54 eV, direct. That is in the zone of the magnetic cell, which is twice as large as the crystal's primitive cell and folds its bands."]}, "run_times": {"this_calculation": ["PBE+D3 single point, 13 runs: from 6 s (12 atoms, 72 k-points, light settings) to 47 s (24 atoms, 48 k-points, spin-polarised, light settings) on 4 vCPUs (AMD EPYC), summing to 4.4 min.", "PBE+D3 single point, 2 runs (24 atoms, spin-polarised): 15 s (120 k-points) and 18 s (50 k-points, light settings) on 16 vCPUs (AMD EPYC).", "PBE+D3 relaxation, 2 runs (spin-polarised): 25 s (12 atoms, 135 k-points, 7 steps) and 30 s (24 atoms, 54 k-points, 6 steps) on 16 vCPUs (AMD EPYC).", "PBE+D3 single point with band energies, 2 runs (24 atoms, 120 k-points, spin-polarised): 35 s (bands at 31 k-points) and 77 s (bands at 114 k-points) on 16 vCPUs (AMD EPYC).", "s-dftd3, D3 dispersion energies at several volumes (12 atoms): 1 s on 4 vCPUs (Intel Xeon).", "Together these used 71 vCPU-minutes."]}}